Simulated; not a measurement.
{"property": "XPS core-level shifts at a defect", "host": "wurtzite GaN", "formula": "GaN", "space_group": "P6_3mc", "defect": "Sc on a site of Ga next to a vacancy of N", "symbol": "Sc_Ga–v_N(+1)", "charge": 1, "series": ["Core-level shifts of Sc in wurtzite GaN", "Core-level shifts of the host's atoms around a guest on a site of Ga next to a vacancy of N in wurtzite GaN"], "method": "Every value is calculated by DFT, and not measured, in the plane-wave PAW program VASP 6.6.1. The cell has 156 sites, on a lattice from r²SCAN in our DFT code, with one mean-value k-point, a cutoff of 410 eV, a finer grid for the density than usual and the PAW files Ga_d_GW, N and Sc_sv. The start is the lowest state of this charge in an earlier search of many sites, shapes and spins, in r²SCAN and HSE06. Its relaxation is in the meta-GGA r²SCAN, as a closed shell. That state's bonds, charges and core levels are used to choose at most three atoms, within 5.5 Å of the defect. On that structure, r²SCAN, the screened hybrid HSE06 and the GGA PBEsol give each one's binding energy as the difference of two total energies (ΔSCF), without and with a whole core hole. Its electron leaves the cell, the valence electrons relax, and the atoms and the other core electrons are held. The hole has no spin, and there is no spin–orbit coupling. Such an energy holds a constant of the PAW file, so only its shift is given, from a reference in the same supercell. Our own code aligns each cell with the perfect one by its far atoms' core levels, and takes out the potential of a charged defect's images, as Kumagai and Oba's point charges (Phys. Rev. B 89, 195205) in the crystal's calculated static permittivity. Bader charges are from critic2, with the smooth valence density summed in the whole density's basins, so they can differ from all-electron ones. The warm-ups start from neutral atoms' density, which in a charged cell draws a harmless warning from VASP's mixer (BRMIX).", "definitions": "A positive shift is to a higher binding energy. It's that between two peaks of one sample, with one Fermi level, in the limit of few defects. A defect that moves the Fermi level also moves all the peaks together, which isn't counted. A charged defect's own potential is counted, with no screening by free carriers or by a nearby defect of the other sign. The initial-state part is from the Kohn–Sham core level in the ground state, and the screening part is the rest, which is negative where the electrons screen the hole better than at the reference. The final state is the one that an SCF with a closed shell reached, and there are no satellites, widths or intensities. Few atoms lie beside a dilute defect, so a shift doesn't show that its peak could be seen. A small v is a vacancy.", "lab_check": "This method missed its lab check, whose mark was a mean miss of 25%. On 36 shifts of a host's atom with one or two known bonds changed, r²SCAN's mean miss was 0.63 eV, or 56% of the measured shifts' mean size (59% in HSE06 and 52% in PBEsol). Of the 34 that were measured at 0.3 eV or more, it gave 33 the right sign and 1 almost no shift, but it gave the smaller shift of Si–H in silicon the wrong sign. All are lines of O, C, Si, Ge or As, so no metal's line was checked, and none was measured at a lone defect in a bulk crystal. They are of the same bond at a surface, at an interface or in a film, where its strain, screening and charge differ. Our shift was too large in 13 of the 14 where our defect was charged (mostly O–H), and too small in 15 of the 22 where it was neutral. On 6 shifts between two forms of a guest, mostly in heavily doped or implanted samples, r²SCAN's mean miss was 2.55 eV (89%), with every sign right. Most of that miss is from two shifts in SiO₂ between forms of opposite charge, which it made about 2.5 times too large.", "known_error": "In our tests in r²SCAN, a cell about twice as large moved 35 shifts at 16 charged defects by a mean 0.02 eV (1.5% of their mean size) and at most 0.08, and 12 shifts at 6 neutral ones by a mean 0.04 eV (6%) and at most 0.15, at a deep defect in silicon. A cutoff of 600 eV with harder PAW files for the light elements moved 20 shifts by a mean 0.01 eV (0.7%). Like atoms' core levels in the perfect cells differ by up to 0.04 eV, and mostly by under 0.01, so a shift of under 0.1 eV means little. Searching 61 defects again, with three times the random moves, found a lower state at 7 of their 183 stable charges (4%).", "notes": ["Any electrons in the empty site are counted in its neighbours' Bader charges, and can be shared out unevenly among like atoms, so only their sum is reliable."], "lines": [{"line": "Sc 2p", "atom": "Sc1", "which": "the defect's own Sc", "neighbours_in_r²SCAN": "3 N at 2.04 to 2.06 Å", "Bader_charge_in_r²SCAN_e": 1.81, "against": "the line of Sc_Ga(0) in the same crystal", "shift_eV": {"r²SCAN": 0.84, "HSE06": 0.85, "PBEsol": 0.79}, "agreement_between_methods": "The three methods agree on the sign. They span 0.06 eV, or 7% of their mean size.", "parts_in_r²SCAN_eV": {"initial_state": 1.23, "screening": -0.39}, "alignment_and_images_included_in_r²SCAN_eV": 0.29, "reference_sites_in_r²SCAN": [{"neighbours": "4 N at 2.06 to 2.07 Å", "Bader_charge_e": 1.87}]}, {"line": "N 1s", "atom": "N7", "which": "the N whose bonds the defect changes most, or one of several such, which is on or near a site of its own, 2.1 Å from the nearest part of the defect", "neighbours_in_r²SCAN": "3 Ga at 1.95 Å and 1 Sc at 2.06 Å", "Bader_charge_in_r²SCAN_e": -1.66, "against": "the line of N in the perfect crystal", "shift_eV": {"r²SCAN": 0.07, "HSE06": 0.08, "PBEsol": 0.07}, "agreement_between_methods": "The three methods agree that it's within 0.1 eV of zero. They span 0.01 eV.", "parts_in_r²SCAN_eV": {"initial_state": 0.09, "screening": -0.02}, "alignment_and_images_included_in_r²SCAN_eV": 0.29, "reference_sites_in_r²SCAN": [{"neighbours": "4 Ga at 1.95 Å", "Bader_charge_e": -1.61}]}, {"line": "Ga 2p", "atom": "Ga2", "which": "the Ga whose bonds the defect changes most, or one of several such, which is on or near a site of its own, 2.0 Å from the nearest part of the defect", "neighbours_in_r²SCAN": "3 N at 1.92 to 1.95 Å", "Bader_charge_in_r²SCAN_e": 1.15, "against": "the line of Ga in the perfect crystal", "shift_eV": {"r²SCAN": 0.58, "HSE06": 0.66, "PBEsol": 0.57}, "agreement_between_methods": "The three methods agree on the sign. They span 0.09 eV, or 15% of their mean size.", "parts_in_r²SCAN_eV": {"initial_state": 0.97, "screening": -0.39}, "alignment_and_images_included_in_r²SCAN_eV": 0.29, "reference_sites_in_r²SCAN": [{"neighbours": "4 N at 1.95 Å", "Bader_charge_e": 1.61}]}], "structure_in_r²SCAN": {"shape": "One Sc lies on a 4-fold site of Ga, with 3 N at 2.04 to 2.06 Å. A 4-fold site of N is empty, 1.84 Å from the Sc.", "largest_force_eV_per_Å": 0.03, "triplet_above_the_closed_shell_at_this_structure_and_k_point_eV": 2.28, "nearest_and_most_shifted_atoms": {"columns": "atom, x, y and z (Å from the defect's middle), Bader charge (e), and initial-state shift (eV; Ga 2p, N 1s and Sc 2p) from its own site in the perfect crystal, or for one of the defect's own atoms from its reference", "rows": ["Sc1 0.000 0.875 0.276 +1.81 +1.23", "Ga2 1.579 -1.839 0.345 +1.15 +0.97", "Ga3 -1.582 -1.836 0.343 +1.15 +0.97", "Ga4 0.000 -0.935 -2.257 +1.19 +1.01", "N5 1.652 1.921 -0.291 -1.65 +0.03", "N6 -1.653 1.921 -0.291 -1.65 +0.03", "N7 0.000 0.961 2.334 -1.66 +0.09", "N8 0.000 0.938 -2.783 -1.60 +0.76", "N9 3.147 -0.869 -0.279 -1.59 +0.58", "N10 -1.578 -1.789 2.292 -1.59 +0.55", "N11 -3.150 -0.869 -0.279 -1.59 +0.58", "N12 1.577 -1.790 2.294 -1.59 +0.55", "Ga13 -1.627 1.901 -2.237 +1.61 +0.38", "Ga14 1.629 1.901 -2.237 +1.61 +0.38", "N15 -1.598 -1.810 -2.861 -1.60 +0.52", "N16 1.597 -1.811 -2.862 -1.60 +0.52"]}, "references": {"Sc_Ga(0)": "One Sc lies on a 4-fold site of Ga, with 4 N at 2.06 to 2.07 Å."}, "primitive_cell_Å": ["3.1839 0.0000 0.0000", "-1.5920 2.7574 0.0000", "0.0000 0.0000 5.1846"], "supercell_matrix": [[3, -1, 1], [-2, -3, 2], [1, -2, -2]], "nearest_image_Å": 12.6}, "run_times": ["r²SCAN relaxation in VASP, with core levels and a triplet's single point, 2 runs (155 to 156 atoms): 599 to 1,115 s each on 16 vCPUs (AMD EPYC).", "r²SCAN relaxation of the perfect cell in VASP, with core levels (156 atoms): 701 s on 16 vCPUs (AMD EPYC).", "r²SCAN single point in VASP, and its Bader charges in critic2, 3 runs (155 to 156 atoms): 527 to 872 s each on 16 vCPUs (AMD EPYC).", "r²SCAN single points without a core hole and with each, in VASP, from a semilocal warm-up, 4 runs (155 to 156 atoms): 970 to 3,024 s each on 16 vCPUs (AMD EPYC, Intel Xeon).", "HSE06 single point without a core hole, in VASP, from a semilocal warm-up, 3 runs (155 to 156 atoms): 2,667 to 3,052 s each on 16 vCPUs (AMD EPYC).", "HSE06 single point with a core hole, in VASP, from a semilocal warm-up, 6 runs (155 to 156 atoms): 1,786 to 3,635 s each on 16 vCPUs (AMD EPYC, Intel Xeon).", "PBEsol single points without a core hole and with each, in VASP, from a semilocal warm-up, 4 runs (155 to 156 atoms): 486 to 1,414 s each on 16 vCPUs (AMD EPYC).", "PBEsol single point without a core hole, in VASP, from a semilocal warm-up (156 atoms): 181 s on 16 vCPUs (Intel Xeon)."]}